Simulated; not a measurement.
{"formula": "PdGe13Si17P", "space_group": "P1", "property": "Bader charges", "method": {"name": "r²SCAN, with Bader's analysis of the density", "program": "our DFT code", "known_error": "In our tests on over 100 crystals, our DFT code's and VASP's mean charges of an element differed by 0.01 e in the median, and by about 0.3 e at most, in perchlorates, where our DFT code's match a calculation with all the electrons."}, "notes": ["Sites are numbered by element in the order of the structure's list, and are given only where an element's atoms differ by 0.05 e or more.", "A Bader charge is not an oxidation state: in a salt it's usually smaller, and in an alloy it also counts how the atoms share the space.", "Our own script averages the atoms' charges, and gives any maximum of the density on a bond between two like atoms of a non-metal or metalloid to those atoms.", "Electrons between the atoms, as in an electride, count as an atom's unless the density has a maximum there."], "values": {"mean_charges_e": {"Pd": -0.74, "Ge": -0.15, "Si": 0.21, "P": -0.87}, "charges_of_unlike_sites_e": {"Ge1": -0.26, "Ge2": -0.27, "Ge3": -0.19, "Ge4": -0.34, "Ge5": 0.09, "Ge6": 0.08, "Ge7": -0.28, "Ge8": -0.09, "Ge9": 0.04, "Ge10": -0.19, "Ge11": -0.09, "Ge12": -0.18, "Ge13": -0.27, "Si1": 0.18, "Si2": 0.07, "Si3": 0.25, "Si4": 0.27, "Si5": 0.1, "Si6": 0.26, "Si7": 0.18, "Si8": 0.53, "Si9": 0.4, "Si10": 0.47, "Si11": 0.09, "Si12": 0.16, "Si13": 0.16, "Si14": 0.08, "Si15": 0.02, "Si16": 0.25, "Si17": 0.09}, "mean_basin_volumes_Å3": {"Pd": 23.9, "Ge": 22.5, "Si": 19.6, "P": 23.5}}, "structure": {"cell": {"a": 6.817, "b": 10.234, "c": 10.297, "alpha": 81.12, "beta": 83.95, "gamma": 71.57}, "sites": [["Pd", "1a", 0.0019, 0.0049, -0.001], ["Ge", "1a", 0.3464, 0.8023, 0.3464], ["Ge", "1a", 0.3509, 0.6697, 0.7211], ["Ge", "1a", 0.3491, 0.2903, 0.8569], ["Ge", "1a", 0.4728, 0.1839, 0.4279], ["Ge", "1a", 0.4871, 0.0513, 0.8056], ["Ge", "1a", 0.4837, 0.6831, 0.9309], ["Ge", "1a", 0.4787, 0.5602, 0.3043], ["Ge", "1a", 0.8445, 0.3555, 0.6645], ["Ge", "1a", 0.8627, 0.9705, 0.8026], ["Ge", "1a", 0.8614, 0.6023, 0.9147], ["Ge", "1a", 0.97, 0.3572, 0.8772], ["Ge", "1a", 0.9782, 0.1159, 0.6178], ["Ge", "1a", 0.9762, 0.5023, 0.4891], ["Si", "1a", 0.3389, 0.5499, 0.1041], ["Si", "1a", 0.3359, 0.172, 0.2224], ["Si", "1a", 0.3504, 0.0399, 0.6025], ["Si", "1a", 0.3492, 0.4194, 0.478], ["Si", "1a", 0.4636, 0.3175, 0.0607], ["Si", "1a", 0.4724, 0.4314, 0.6792], ["Si", "1a", 0.4816, 0.8127, 0.5497], ["Si", "1a", 0.4804, 0.9404, 0.1707], ["Si", "1a", 0.8247, 0.2241, 0.0551], ["Si", "1a", 0.8452, 0.8759, 0.1557], ["Si", "1a", 0.8488, 0.7392, 0.5332], ["Si", "1a", 0.8472, 0.1098, 0.412], ["Si", "1a", 0.8519, 0.4883, 0.284], ["Si", "1a", 0.9708, 0.881, 0.3607], ["Si", "1a", 0.9683, 0.2527, 0.2426], ["Si", "1a", 0.9789, 0.7444, 0.7358], ["Si", "1a", 0.9734, 0.6369, 0.1166], ["P", "1a", 0.3636, 0.9138, 0.9788]], "relaxed_in": "r²SCAN", "starting_structure": "a calculated one from the Open Quantum Materials Database"}, "ground_state": {"method": "r²SCAN", "program": "our DFT code", "energy_above_hull_meV_per_atom": 62, "magnetic_order": "none"}, "run_times": {"this_property": ["Our DFT code, r²SCAN single point with Bader charges (32 atoms, 144 k-points): 2.0 min on 16 vCPUs (AMD EPYC)."]}}